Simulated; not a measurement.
{"formula": "RbCaVF6", "space_group": "Imma", "property": "effective masses", "method": {"name": "r²SCAN+U without spin–orbit coupling or phonons, as the bare bands' conductivity masses, averaged over each edge's carriers at 300 K", "program": "The DFT code and BoltzTraP2 26.3.1"}, "notes": ["A carrier's mass is the harmonic mean over directions.", "The distance to the next band is the least at one k-point, among the states within 0.1 eV of the edge.", "A density-of-states mass is that of one band with both spins which would hold as many carriers.", "The moments are held in their order, which a real crystal may have lost at 300 K. Another order, even of nearly the same energy, can halve or double a heavy mass.", "Values are capped at 50 mₑ. A heavier mass is only rough, and the interpolation's noise can make it far too light.", "These masses can depend strongly on the U, and with the same U two codes differed by a quarter in one of our tests. Real carriers in such a crystal may hop as small polarons, which are left out.", "Coordinates of k are in the reciprocal axes of the conventional cell.", "The remaining notes are on the crystal's structure and ground state.", "In our tests on five chlorides and bromides, the gap in r²SCAN with a U was up to 1.5 eV too narrow. We have tested no fluoride, whose gap may be several eV too narrow.", "r²SCAN+U can choose the wrong magnetic order, or give one to a crystal that really has none."], "caution": "Some of these results are doubtful; see the notes after them.", "structure": {"cell": {"a": 7.408, "b": 7.526, "c": 10.106}, "sites": [["Rb", "4e", 0, 0.25, 0.5997], ["Ca", "4a", 0, 0, 0], ["V", "4c", 0.25, 0.25, 0.25], ["F", "4e", 0, 0.25, 0.1785], ["F", "4e", 0, 0.25, 0.8873], ["F", "16j", 0.2216, 0.0705, 0.3815]], "relaxed_in": "r²SCAN+U (U = 1 eV on V)", "starting_structure": "a calculated one from the Alexandria database"}, "values": {"electron_mass_mₑ": "over 50", "electron_masses_by_direction_mₑ": {"along b": "over 50", "along a": "over 50", "along c": "over 50"}, "electron_density_of_states_mass_mₑ": 17, "effective_density_of_conduction_states_at_300_K_per_cm3": 1.7e+21, "conduction_bottom_at": "zone-boundary point k = (0, 0, 1)", "distance_to_the_next_conduction_band_of_its_spin_eV": 0.0, "distance_to_the_conduction_bottom_of_the_other_spin_eV": 1.23, "hole_mass_mₑ": 7.2, "hole_masses_by_direction_mₑ": {"along a": 3.0, "along c": 21, "along b": 34}, "hole_density_of_states_mass_mₑ": 4.9, "effective_density_of_valence_states_at_300_K_per_cm3": 2.7e+20, "valence_top_at": "zone-boundary point k = (0, 0, 1)", "distance_to_the_next_valence_band_of_its_spin_eV": 0.13, "distance_to_the_valence_top_of_the_other_spin_eV": "over 3"}, "ground_state": {"method": "r²SCAN+U", "program": "dft", "energy_above_hull_meV_per_atom": 31, "magnetic_order": "ferromagnetic", "kind_of_order_is_decided_in_this_method": false}, "notes_on_the_results": {"notes": ["Electrons, whose edge lies at the zone-boundary point k = (0, 0, 1): 150 mₑ along b, 150 along a and 170 along c, with a harmonic mean of 150. Their density-of-states mass, that of one band with both spins which would hold as many carriers as all their valleys do, is 16.8 mₑ. At the edge's own wavevector, the next band of its spin lies 0.06 eV higher. Among the states within 0.1 eV of the edge, that vertical distance falls to zero. The other spin's edge lies about 1.23 eV higher.", "Holes, whose edge lies at the zone-boundary point k = (0, 0, 1): 2.95 mₑ along a, 21.0 along c and 33.5 along b, with a harmonic mean of 7.21. Their density-of-states mass, that of one band with both spins which would hold as many carriers as all their valleys do, is 4.90 mₑ. At the edge's own wavevector, the next band of its spin lies 0.24 eV lower. Among the states within 0.1 eV of the edge, that vertical distance falls to about 0.13 eV. The other spin's edge lies about 3.35 eV lower.", "The gap of these bands, 1.87 eV, is well under HSE06's, 3.63, but HSE06 can overstate the gaps of such compounds, so either may be the nearer.", "The remaining notes are on the crystal's structure and ground state.", "The magnetic order is undecided, since the lowest states are too close to rank with confidence.", "The gap depends on the order: in r²SCAN+U and on the same k-points, another state, with opposed spins and no net moment, has a gap that is 0.06 eV wider."], "on_the_method": {"known_error": "We have no test on magnets or on bands as narrow as its electrons' and holes', whose masses depend strongly on the functional and the U, and whose real carriers often hop as small polarons."}}, "run_times": {"this_property": ["r²SCAN+U single point with band energies, 5 runs (18 atoms, 144 k-points, spin-polarised): from 8 s (bands at 31 k-points) to 86 s (bands at 320 k-points) on 16 vCPUs, summing to 4.4 min.", "BoltzTraP2, band interpolation and Boltzmann transport (18 atoms, 6 bands, 261 irreducible k-points): 4 s on 4 vCPUs (AMD EPYC).", "Together these used 71 vCPU-minutes."]}}